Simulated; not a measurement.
{"formula": "Hf2MnGa2", "space_group": "C2/m", "property": "magnetic ordering temperature, exchange couplings and magnons", "method": {"name": "r²SCAN linear response, with a classical Monte Carlo", "program": "The DFT code and UppASD 6.0.2"}, "notes": ["These values belong to the calculated collinear order, which may well not be the real one, and another order would have others.", "The spins are turned slightly, with all the electrons free to relax, and the energy is mapped on E = −Σ J e·e over pairs of unit vectors, so a positive J favours parallel spins.", "The model leaves out anisotropy, which can hold a collinear order against a small gain.", "The Curie–Weiss temperature is much rougher than an ordering temperature, and can have the wrong sign where couplings compete.", "A coupling's neighbours are the number of such pairs that an atom of its first site has, on average.", "An element's sites are numbered as they come in the structure.", "The values leave out spin–orbit coupling.", "The remaining notes are on the crystal's structure and ground state.", "r²SCAN can give a metal moments that are too large, or that the real one lacks, and can choose the wrong order."], "caution": "Some of these results are doubtful; see the notes after them.", "structure": {"cell": {"a": 10.256, "b": 4.033, "c": 9.572, "beta": 117.06}, "sites": [["Hf", "4i", 0.0072, 0, 0.18], ["Hf", "4i", 0.1863, 0, 0.6059], ["Mn", "4i", 0.2804, 0, 0.1423], ["Ga", "4i", 0.3653, 0, 0.9313], ["Ga", "4i", 0.4723, 0, 0.6138]], "relaxed_in": "r²SCAN", "starting_structure": "a calculated one from the Alexandria database"}, "values": {"neel_temperature_K": null, "mean_field_temperature_K": null, "curie_weiss_temperature_K": 475, "model_keeps_the_order": false, "magnon_bandwidth_meV": null, "mean_spins_with_what_they_induce_μB": {"Mn": 3.43}, "chief_couplings": [{"pair": "Mn–Mn", "distance_Å": 3.21, "neighbours": 2, "spins": "opposed", "J_meV": 2.3}, {"pair": "Mn–Mn", "distance_Å": 4.03, "neighbours": 2, "spins": "parallel", "J_meV": 39.4}, {"pair": "Mn–Mn", "distance_Å": 5.12, "neighbours": 1, "spins": "opposed", "J_meV": 3.8}, {"pair": "Mn–Mn", "distance_Å": 5.51, "neighbours": 4, "spins": "parallel", "J_meV": 15.0}, {"pair": "Mn–Mn", "distance_Å": 6.25, "neighbours": 1, "spins": "opposed", "J_meV": -20.9}, {"pair": "Mn–Mn", "distance_Å": 6.52, "neighbours": 2, "spins": "opposed", "J_meV": -20.5}, {"pair": "Mn–Mn", "distance_Å": 7.43, "neighbours": 2, "spins": "opposed", "J_meV": 9.4}, {"pair": "Mn–Mn", "distance_Å": 7.43, "neighbours": 2, "spins": "opposed", "J_meV": -2.6}, {"pair": "Mn–Mn", "distance_Å": 7.43, "neighbours": 2, "spins": "opposed", "J_meV": 2.3}]}, "ground_state": {"method": "r²SCAN", "program": "dft", "energy_above_hull_meV_per_atom": 26, "magnetic_order": "antiferromagnetic"}, "notes_on_the_results": {"notes": ["With all its spins parallel, the crystal lies 73 meV per spin above this order in r²SCAN, which is far more than in the model. So its spins don't follow the model, and none of these values can be relied on.", "In this calculation it is a metal. The moments on Hf1 (0.12 μB) and Hf2 (0.23 μB) count as induced, and not as spins. Induced moments are by Hirshfeld's partitioning.", "All of one atom's couplings add up to: Mn +155 meV. In such a sum each counts as positive where it favours this order. The model fades them out between 12 and 24 Å, and each sum is of the faded ones, though the chief couplings are given whole. In the model, parallel spins lie 16 meV per spin above this order, with the structure held.", "Cooled in UppASD, the model ends in a spiral or canted state, 5.9 meV per spin below this order. That gain is 7.0% of the cooled state's energy. In that state the Mn–Mn pairs at 6.25 Å that are opposed in this order have a mean cosine of +0.37, and the Mn–Mn pairs at 7.43 Å that are opposed in this order have a mean cosine of +0.11.", "In a classical Monte Carlo (UppASD) the cooled state orders at 444 K, against 641 K in mean field. Since that state isn't the collinear order that was calculated, neither of its temperatures is given as a value. Couplings from small turns may not hold so far from the calculated order, so they suggest only that turning some spins would lower it.", "The response is on a k-mesh of 540 points, with a smearing of 0.1 eV.", "A metal's distant couplings converge slowly. In our test on 142 metals of up to 16 atoms, by the force theorem, a k-mesh 1.5 times as fine, with the couplings faded out by 36 Å, changed the mean-field temperature by a median 1%. It changed those stiffnesses and magnon speeds that we would give as values by a median 3%, and one in ten by over 14%, and it reversed the order's stability against small turns in 9 of the metals."]}, "run_times": {"this_property": ["r²SCAN single point (10 atoms, 100 k-points, spin-polarised, light settings): 32 s on 4 vCPUs (Intel Xeon).", "r²SCAN single point with exchange couplings (10 atoms, 540 k-points, spin-polarised): 12 min on 60 vCPUs (Intel Xeon).", "UppASD, classical Heisenberg Monte Carlo temperature scan with the model's ground state (2 spins and 661 couplings per cell, supercells of some thousands of spins): 4.5 min on 2 vCPUs (Intel Xeon).", "Together these used 12 vCPU-hours."]}}